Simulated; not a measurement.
{"formula": "Sc4Co2Ir", "space_group": "R-3m", "property": "a calculation that gave no result", "of": {"calculation": "a Mössbauer calculation", "settings": {"element": "Ir"}}, "method": {"name": "a Mössbauer calculation, for the crystal as relaxed in r²SCAN", "program": "dft"}, "notes": ["The remaining notes are on the crystal's structure and ground state.", "r²SCAN puts the magnetic metals Cr, Fe and Co too low in energy beside many of their compounds, so one that has been made can seem unstable, most of all where that element is among its competing phases."], "caution": "The crystal's structure or ground state is in some doubt; see the notes after the results.", "structure": {"cell": {"a": 4.454, "c": 21.636}, "sites": [["Sc", "6c", 0, 0, 0.1269], ["Sc", "6c", 0, 0, 0.3785], ["Co", "6c", 0, 0, 0.2533], ["Ir", "3a", 0, 0, 0]], "relaxed_in": "r²SCAN", "starting_structure": "a calculated one from the Alexandria database"}, "ground_state": {"method": "r²SCAN", "program": "dft", "energy_above_hull_meV_per_atom": 138, "magnetic_order": "antiferromagnetic"}, "notes_on_the_results": {"notes": ["The electrons settled in another state when they were calculated again.", "The remaining notes are on the crystal's structure and ground state.", "Only some starts reach its moments, and DFT often gives such a metal moments that the real one lacks, so this one's may not be real.", "In its magnetic order, a distortion strains the crystal by up to 0.6% and shifts atoms by up to 0.01 Å, which is averaged out in the structure that is given."]}, "run_times": {"this_calculation": ["r²SCAN single point with electric field gradients, 4 runs (14 atoms, spin-polarised, 800 eV cutoff): from 5.2 min (378 k-points) to 15 min (770 k-points) on 16 vCPUs, summing to 33 min."]}}